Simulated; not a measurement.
{"formula": "BaF3", "space_group": "Pmmn", "property": "magnetic ordering temperature, exchange couplings and magnons", "method": {"name": "r²SCAN linear response, with a classical Monte Carlo", "program": "The DFT code and UppASD 6.0.2", "known_error": "Our tests had too few crystals with such spins to give its error."}, "notes": ["The spins are turned slightly, with all the electrons free to relax, and the energy is mapped on E = −Σ J e·e over pairs of unit vectors, so a positive J favours parallel spins.", "The response is on a k-mesh of 90 points, with 172 empty bands and a smearing of 0.05 eV.", "The Curie–Weiss temperature is much rougher than an ordering temperature, and can have the wrong sign where couplings compete.", "With the same couplings, quantum spins S would have mean-field and Curie–Weiss temperatures (S + 1)/S times as large as these classical ones.", "An element's sites are numbered as they come in the structure.", "The remaining notes are on the crystal's structure and ground state.", "Where the moments lie on non-metals, the gap in r²SCAN can be far narrower than a hybrid functional's.", "r²SCAN can choose the wrong magnetic order, or give one to a crystal that really has none."], "caution": "Some of these results are doubtful; see the notes after them.", "values": {"neel_temperature_K": null}, "structure": {"origin_choice": 2, "cell": {"a": 4.476, "b": 4.6, "c": 6.48}, "sites": [["Ba", "2a", 0.25, 0.25, 0.219], ["F", "2b", 0.25, 0.75, 0.0276], ["F", "4e", 0.25, 0.0398, 0.6299]], "relaxed_in": "r²SCAN", "starting_structure": "a calculated one from the Alexandria database"}, "ground_state": {"method": "r²SCAN", "program": "dft", "energy_above_hull_meV_per_atom": 13, "magnetic_order": "antiferromagnetic"}, "notes_on_the_results": {"notes": ["None of the figures below is given as a value, since its spins lie on molecules or small clusters, whose atoms turn together, and the model takes each atom for a spin of its own.", "In this calculation it is an insulator. Its spins are F2 0.47 μB, with what they induce around them.", "The chief couplings in meV, each with the first atom's number of such neighbours and how their spins lie: F2–F2 +326.0 (1 at 1.93 Å, parallel), +7.5 (1 at 2.67 Å, opposed), −0.27 (2 at 2.82 Å, half opposed), +0.35 (4 at 3.62 Å, half opposed), −8.9 (2 at 4.60 Å, opposed), +0.13 (2 at 9.20 Å, parallel), 0.00 (2 at 9.20 Å, opposed).", "All of one atom's couplings add up to: F2 +339 meV. In such a sum each counts as positive where it favours this order. The model fades them out between 7 and 14 Å, and each sum is of the faded ones, though the chief couplings are given whole. In the model, parallel spins lie 13 meV per spin above this order, with the structure held.", "This order isn't quite stable in the model, but cooling it in UppASD finds nothing that is lower by a thousandth of its energy.", "In a classical Monte Carlo (UppASD) it is disordered even at a twenty-fifth of the 1310 K of mean field, so no ordering temperature or magnons are given. Its couplings of over a twentieth of the strongest join the spins only into small groups. The Curie–Weiss temperature is +1210 K.", "The remaining notes are on the crystal's structure and ground state.", "Learned potentials relaxed some other structures of this formula and put them higher, and DFT didn't calculate them, so one may still be lower."]}, "run_times": {"this_property": ["r²SCAN single point (16 atoms, 54 k-points, spin-polarised, light settings): 19 s on 4 vCPUs (AMD EPYC).", "r²SCAN single point with exchange couplings (16 atoms, 90 k-points, spin-polarised): 5.8 min on 16 vCPUs (AMD EPYC).", "UppASD, classical Heisenberg Monte Carlo temperature scan with the model's ground state and spin waves (8 spins and 1,360 couplings per cell, supercells of some thousands of spins): 12 s on 16 vCPUs (AMD EPYC).", "Together these used 98 vCPU-minutes."]}}